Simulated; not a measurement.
{"subject": "Diffusion of one W adatom on one layer of pseudomorphic Ir on Cu(111)", "series": ["Adatoms on one layer of pseudomorphic Ir on Cu(111), in which the adatom changes", "W adatoms on Cu(111), with a pseudomorphic cap beneath them, in which the cap changes"], "substrate": "The cell has Cu₄₈Ir₁₆ and one adatom, in 10.07 × 10.07 Å at 60°, and is 21.7 Å high. It was cut from the fcc crystal (a = 3.561 Å in r²SCAN+rVV10), with close-packed rows along x, and its lowest 32 atoms are held. The added element's arrangement is a chosen model, begun on the sites that continue the metal's own stacking, and wasn't compared with others, such as mixed, clustered or misfitted ones. The clean slab was relaxed in each semilocal method, also from one random shake, which found nothing lower by over 0.02 eV. The lowest site's slab was also relaxed without its adatom. That found nothing lower in PBEsol and RPBE. It ended under that clean slab, by 0.23 eV in r²SCAN+rVV10 (with atoms moved by up to 0.8 Å). So there adsorption energies count from that reconstructed layer, which this cell's size may select, and whose arrangement the site may or may not share. The clean surface's other values, the changes from it and the names of places are of the first structure. No other reconstruction was tried, whatever the real face does.", "method": {"r²SCAN+rVV10": "Plane-wave PAW in the DFT code, with a cutoff of 570 eV (the middle of a smooth one), 3 × 3 k-points centred on Γ, Gaussian smearing of 0.15 eV extrapolated to zero, and a dipole correction. Spin is collinear, with a free moment. Each site and saddle is converged to 0.03 eV/Å on DFT's own forces, and each saddle's DFT curvature along its path is negative or nearly zero, unless a doubt says otherwise. Forces had an SCF tolerance of 1e-6 eV an atom, which is looser than the default. Each energy had the default, and the program's search for lower electronic states.", "PBEsol": "Converged in the same way at its own lattice constant (+0.1%), with a cutoff of 420 eV. It had a search of its own, from r²SCAN+rVV10's paths. Its search took in a site that another search had found, and that proved lower in this method.", "RPBE": "Converged in the same way at its own lattice constant (+3.2%), with a cutoff of 420 eV. r²SCAN+rVV10's points didn't give its barriers, so it had a search of its own, from those paths.", "search": "The learned potential PET-MAD-S v1.6.0 and then PET-OMAD-S v1.0.0, corrected to this case's 222 r²SCAN+rVV10 points, proposed the structures. From 6 unlike places it found 17 sites and traced 124 paths between sites, and 6 exchanges with one surface atom, of which DFT followed the lowest if it came within about 0.6 eV of the hops. Every energy here is DFT's, but which sites a saddle joins, and the stability of each point in other directions, rest on that corrected potential.", "left_out": "The energies have no zero-point or thermal part, and no spin–orbit coupling. The cell is neutral, and the surface has no defects but those named."}, "known_errors": ["No measurement on a strained, capped, alloyed or partly covered metal was compared. Against 87 measured barriers on flat faces, mostly of metals, r²SCAN+rVV10's median error is 26% (0.08 eV), more often too high than too low, which misses our mark of 20%. Between cases that share an adatom or a substrate and differ by over 0.1 eV, it has the right order in 169 of 186 pairs, with a mean error of 47% of the mean difference. The measurements have errors too, and those of different laboratories sometimes differ severalfold. On the 67 that all three have, the median errors are 25% in r²SCAN+rVV10, 26% in PBEsol and 19% in RPBE.", "Against 26 measured adsorption energies of metal atoms, nearly all on metals, r²SCAN+rVV10's median error is 26% (0.53 eV; always guessing the measured median gives 15%), and it binds too strongly in 21. That misses our mark of 10%.", "A harder search from other starts, begun on another potential, was made for 24 random cases of this sort. It changed none of 31 barriers by over 0.03 eV, and 2 more had a value in only one of the searches. Rearranged structures are only met by chance, and it met one over 0.1 eV below the usual search's lowest in 1 of those cases. In one its lowest site was 1.6 eV (20%) higher.", "In 15 random cases on flat metals, two more layers with a finer k-mesh and more vacuum changed barriers by a mean of 0.01 eV (2% of their mean size) and at most 0.03 eV, and adsorption energies by a mean of 0.04 eV (1% or less of their mean size) and at most 0.14 eV. In 1 case the larger cell gave no barrier. In one more the two cells' lowest sites were unlike structures, 2.8 eV apart.", "In 11 random cases on flat metals, a wider cell changed barriers by a mean of 0.01 eV (3% of their mean size) and at most 0.07 eV, and adsorption energies by a mean of 0.04 eV (1% of their mean size) and at most 0.11 eV. In one more the two cells' lowest sites were unlike structures, 1.1 eV apart."], "meanings": "An adsorption energy is from the clean slab and the free atom, and is negative where the atom binds. A barrier for hopping is the highest saddle on the lowest route that was found from the adatom's lowest site to a copy of it, less that site's energy. A structure counts as rearranged, and not as a site, if an atom of the slab has left its place, or if the adatom lies over 2 Å below where it would touch the slab from above (by covalent radii). In an exchange the adatom takes a surface atom's place, and that atom becomes the adatom. Its barrier also counts from the lowest site.", "doubts": ["Some of these results are doubtful; see the notes after them."], "energies_eV": {"barrier for hopping, in the easiest direction": {"r²SCAN+rVV10": 0.469, "PBEsol": 0.554, "RPBE": 0.524}, "barrier for exchange with a surface atom": {"r²SCAN+rVV10": 0.635, "PBEsol": 0.85, "RPBE": 1.243}, "adsorption energy": {"r²SCAN+rVV10": -6.463, "PBEsol": -7.285, "RPBE": -6.112}, "adsorption energy in the rearranged structure": {"r²SCAN+rVV10": -6.52}}, "agreement_between_methods": ["The barrier for hopping spans 0.085 eV among these 3 methods, or 16% of their mean size.", "The adsorption energy spans 1.173 eV among these 3 methods, or 18% of their mean size.", "Of the easiest hop and exchange, the easiest hop is lower in r²SCAN+rVV10, PBEsol and RPBE.", "They agree on the sign of each energy that more than one of them gives."], "rates_per_second": {"about": "At 25, 100, 250 and 400 °C, for crossing one copy of that saddle from the site that its barrier counts from, by transition-state theory with no tunnelling or recrossing. The prefactors haven't been checked against measurements, and an error of 0.1 eV in a barrier changes a rate 49-fold at 25 °C and 5.6-fold at 400 °C.", "hopping, in the easiest direction": {"prefactor": "6.2e12, 7.8e12, 1.1e13, 1.4e13 (assumed to be kT/h, so these rates may be tenfold off or more)", "r²SCAN+rVV10": "7.3e4, 3.6e6, 3.3e8, 4.3e9", "PBEsol": "2.7e3, 2.6e5, 5.0e7, 1.0e9", "RPBE": "8.6e3, 6.5e5, 9.8e7, 1.7e9", "fastest_over_slowest": "27, 14, 6.6, 4.3"}, "exchange with a surface atom": {"prefactor": "6.2e12, 7.8e12, 1.1e13, 1.4e13 (assumed to be kT/h, so these rates may be tenfold off or more)", "r²SCAN+rVV10": "1.1e2, 2.1e4, 8.3e6, 2.5e8", "PBEsol": "2.7e-2, 2.6e1, 7.1e4, 6.1e6", "RPBE": "6.1e-9, 1.3e-4, 1.2e1, 6.9e3", "fastest_over_slowest": "1.9e10, 1.6e8, 7.2e5, 3.6e4"}}, "routes_in_r²SCAN+rVV10": {"barrier for hopping, in the easiest direction": "Routes of this height span the whole plane. On the corrected potential one of them has 7 moves, of 0.1, 0.8, 0.1, 0.7, 0.3, 0.7 and 0.1 Å, and advances by (1.2, 2.2) Å. A move of under 0.3 Å is the surface's own rearrangement, such as a dimer's flip. At its highest saddle it is mostly the surface's atoms that move.", "barrier for exchange with a surface atom": "On the corrected potential the Ir atom that is pushed out ends 1.7 Å from where the adatom was."}, "sites_and_saddles_in_r²SCAN+rVV10": {"lowest site": {"nearest_neighbours_A": "1 Ir at 2.35, 2 Ir at 2.46, 2 Ir at 2.70", "height_over_the_clean_slab's_outermost_atom_A": 1.84, "most_displaced_atom_of_the_slab": "Ir, by 0.96 Å, with its neighbours 1 Ir at 2.59, 1 Ir at 2.60, 1 Ir at 2.61, 1 Ir at 2.62, 2 Ir at 2.67, 1 W at 2.70 Å", "adatom's_Bader_charge_e": 0.96, "adatom's_Hirshfeld_moment_muB": 0.0, "atoms_around_the_adatom_A": "W 0.00 0.00 0.00; Ir 0.00 -1.03 -2.11; Ir -1.28 1.28 -1.66; Ir 1.28 1.28 -1.66; Ir 2.37 -0.93 -0.89; Ir -2.37 -0.94 -0.89; Ir -1.27 -3.13 -1.81; Ir 1.27 -3.13 -1.81; Ir 0.00 3.51 -1.78; Cu 0.00 0.53 -4.05"}, "saddle of the hop": {"energy_over_the_lowest_site_eV": 0.469, "nearest_neighbours_A": "1 Ir at 2.35, 2 Ir at 2.52, 1 Ir at 2.56", "height_over_the_clean_slab's_outermost_atom_A": 1.88, "most_displaced_atom_of_the_slab": "Ir, by 0.85 Å", "adatom's_Bader_charge_e": 0.96, "adatom's_Hirshfeld_moment_muB": 0.0, "adatom's_rough_share_of_the_motion_along_the_path": 0.11, "atoms_around_the_adatom_A": "W 0.00 0.00 0.00; Ir -0.43 0.56 -2.24; Ir 2.15 0.50 -1.22; Ir 0.92 -1.67 -1.64; Ir -1.57 -1.65 -1.15; Ir 0.77 2.65 -1.05; Ir -2.76 0.63 -1.03; Ir -1.60 2.73 -1.96"}, "saddle of the exchange": {"energy_over_the_lowest_site_eV": 0.635, "nearest_neighbours_A": "3 Ir at 2.37, 1 Ir at 2.68", "height_over_the_clean_slab's_outermost_atom_A": 1.88, "most_displaced_atom_of_the_slab": "Ir, by 1.38 Å, with its neighbours 1 W at 2.37, 2 Ir at 2.54 Å", "adatom's_Bader_charge_e": 0.95, "adatom's_Hirshfeld_moment_muB": 0.0, "adatom's_rough_share_of_the_motion_along_the_path": 0.16, "atoms_around_the_adatom_A": "W 0.00 0.00 0.00; Ir -1.32 0.04 -1.96; Ir 1.32 0.04 -1.96; Ir 0.00 -2.31 -0.53; Ir 0.00 2.25 -1.46; Ir -2.46 -2.09 -1.11; Ir 2.46 -2.09 -1.11; Ir -2.50 2.31 -2.00; Ir 2.50 2.31 -2.00; Cu 0.00 -0.61 -4.09"}, "end of the exchange": {"nearest_neighbours_A": "1 Ir at 2.39, 1 Ir at 2.44, 1 Cu at 2.47, 1 Ir at 2.50, 1 Ir at 2.51, 1 Ir at 2.66, 1 Cu at 2.69, 1 Cu at 2.72", "height_over_the_clean_slab's_outermost_atom_A": -0.1, "most_displaced_atom_of_the_slab": "Ir, by 2.12 Å, with its neighbours 1 W at 2.39, 1 Ir at 2.54, 1 Ir at 2.55, 1 Ir at 2.56 Å", "place": "in the place of the atom that it pushed out", "adatom's_Bader_charge_e": 1.26, "adatom's_Hirshfeld_moment_muB": 0.0, "atoms_around_the_adatom_A": "W 0.00 0.00 0.00; Ir 0.55 -1.13 2.03; Ir -1.42 1.77 0.90; Cu -0.02 1.02 -2.25; Ir 1.26 1.65 1.40; Ir -2.47 -0.48 0.08; Ir 2.54 -0.51 0.60; Cu 1.22 -1.19 -2.08; Cu -1.27 -1.19 -2.09; Ir 1.21 -2.62 0.06; Ir -1.23 -2.58 0.90; Cu 2.43 0.94 -2.03; Cu -2.52 1.00 -2.03; Ir 0.09 3.64 0.15; Cu 1.24 3.12 -2.03; Ir 3.52 1.73 0.09; Cu -1.26 3.14 -2.08; Cu -0.04 -3.38 -2.11"}, "other site 1": {"energy_over_the_lowest_site_eV": 0.005, "nearest_neighbours_A": "1 Ir at 2.35, 1 Ir at 2.45, 1 Ir at 2.48, 1 Ir at 2.65, 1 Ir at 2.71", "height_over_the_clean_slab's_outermost_atom_A": 1.81, "most_displaced_atom_of_the_slab": "Ir, by 1.08 Å, with its neighbours 2 Ir at 2.60, 1 Ir at 2.61, 2 Ir at 2.65, 1 Ir at 2.66, 1 W at 2.71 Å", "adatom's_Bader_charge_e": 0.97, "adatom's_Hirshfeld_moment_muB": 0.0, "atoms_around_the_adatom_A": "W 0.00 0.00 0.00; Ir 0.18 -1.08 -2.08; Ir 1.33 1.30 -1.59; Ir -1.22 1.28 -1.74; Ir -2.31 -0.92 -0.94; Ir 2.45 -0.88 -0.74; Ir 1.28 -3.17 -1.34; Ir -1.22 -3.11 -1.85; Ir 0.03 3.52 -1.80; Cu 0.07 0.55 -4.01"}, "other site 2": {"energy_over_the_lowest_site_eV": 0.036, "nearest_neighbours_A": "1 Ir at 2.36, 2 Ir at 2.47, 1 Ir at 2.56", "height_over_the_clean_slab's_outermost_atom_A": 1.86, "most_displaced_atom_of_the_slab": "Ir, by 1.19 Å, with its neighbours 1 Ir at 2.59, 2 Ir at 2.60, 1 Ir at 2.62, 1 Ir at 2.65, 1 Ir at 2.68, 1 W at 2.86 Å", "adatom's_Bader_charge_e": 0.96, "adatom's_Hirshfeld_moment_muB": 0.0, "atoms_around_the_adatom_A": "W 0.00 0.00 0.00; Ir -0.56 -0.92 -2.10; Ir 0.67 1.59 -1.77; Ir 1.97 -0.56 -1.38; Ir -1.81 1.44 -1.11; Ir 0.64 -2.70 -0.67; Ir -1.97 -2.78 -1.28; Ir -3.11 -0.63 -2.01; Ir 3.26 1.68 -1.82; Cu -0.68 0.92 -3.99"}, "other site 3": {"energy_over_the_lowest_site_eV": 0.046, "nearest_neighbours_A": "2 Ir at 2.33, 1 Ir at 2.34", "height_over_the_clean_slab's_outermost_atom_A": 2.45, "most_displaced_atom_of_the_slab": "Ir, by 0.82 Å", "adatom's_Bader_charge_e": 0.81, "adatom's_Hirshfeld_moment_muB": 0.0, "change_in_the_work_function_eV": -1.47, "atoms_around_the_adatom_A": "W 0.00 0.00 0.00; Ir 1.45 0.80 -1.63; Ir 0.09 -1.54 -1.74; Ir -1.26 0.80 -1.80; Ir -2.36 -1.38 -2.56; Ir 0.18 2.83 -2.53; Ir 2.54 -1.38 -2.54; Cu 0.13 0.04 -4.06"}, "rearranged structure": {"energy_over_the_lowest_site_eV": -0.057, "nearest_neighbours_A": "1 Ir at 2.41, 2 Ir at 2.52, 2 Ir at 2.63", "height_over_the_clean_slab's_outermost_atom_A": 1.25, "most_displaced_atom_of_the_slab": "Ir, by 1.48 Å, with its neighbours 2 Cu at 2.40, 1 W at 2.41, 1 Cu at 2.44, 2 Ir at 2.47, 2 Ir at 2.64, 1 Ir at 2.67 Å", "adatom's_Bader_charge_e": 1.05, "adatom's_Hirshfeld_moment_muB": 0.0, "atoms_around_the_adatom_A": "W 0.00 0.00 0.00; Ir 0.00 -1.67 -1.74; Ir -1.27 1.91 -1.04; Ir 1.27 1.91 -1.04; Ir -2.27 -0.41 -1.25; Ir 2.27 -0.41 -1.25; Ir 1.47 -2.54 0.04; Ir -1.47 -2.54 0.04; Cu 0.00 1.16 -3.29; Cu 1.34 -0.96 -3.60; Cu -1.34 -0.96 -3.60"}}, "in_the_other_searches": {"PBEsol": {"lowest site": {"place": "an hcp hollow (above an atom of the second layer)", "nearest_neighbours_A": "3 Ir at 2.34", "size_of_the_adatom's_moment_muB": 0.0}, "saddle of the easiest hop": {"place": "0.2 Å from an hcp hollow (above an atom of the second layer)", "nearest_neighbours_A": "1 Ir at 2.31, 1 Ir at 2.33, 1 Ir at 2.37", "size_of_the_adatom's_moment_muB": 0.0}}, "RPBE": {"lowest site": {"place": "an hcp hollow (above an atom of the second layer)", "nearest_neighbours_A": "3 Ir at 2.35", "size_of_the_adatom's_moment_muB": 0.0}, "saddle of the easiest hop": {"place": "0.2 Å from an fcc hollow (above no atom of the second layer)", "nearest_neighbours_A": "2 Ir at 2.36, 1 Ir at 2.37", "size_of_the_adatom's_moment_muB": 0.0}}}, "clean_surface": {"work_function_eV": {"r²SCAN+rVV10": 5.76, "PBEsol": 5.72, "RPBE": 5.53}, "top_layer's_d_band_centre_from_the_Fermi_level_eV": {"r²SCAN+rVV10": {"Ir": -2.49}}}, "free_atom": {"moment_muB": {"r²SCAN+rVV10": 6.0, "PBEsol": 6.0, "RPBE": 6.0}, "note": "Each is that method's lowest state, while the real atom has 4 unpaired electrons (by ASE's table)."}, "notes_on_the_results": {"doubts": ["The search met a structure in which the atom has gone beneath the surface, or displaced or reacted with its atoms, and which is 0.06 eV lower in r²SCAN+rVV10 and 0.51 eV lower in PBEsol. So any barriers are those of a metastable adatom, and the barrier to that structure, which wasn't calculated, may be lower."]}, "run_times": ["r²SCAN+rVV10 relaxation of a bulk metal in the DFT code (1 atoms): 8 s on 8 vCPUs (AMD EPYC).", "r²SCAN+rVV10 relaxation of a clean slab (64 atoms): 889 s on 16 vCPUs (AMD EPYC).", "search for sites and paths on the learned potential PET-MAD-S v1.6.0 (65 atoms): 2,339 s on 8 vCPUs (AMD EPYC).", "r²SCAN+rVV10 single points that steer the search in the DFT code, 25 runs (65 atoms): 94 to 608 s each on 16 vCPUs (AMD EPYC, AMD EPYC 9755, Intel Xeon, Intel Xeon 6975P-C).", "search for sites and paths on the learned potential PET-OMAD-S v1.0.0, corrected to the DFT points so far, 24 runs (65 atoms): 362 to 9,495 s each on 16 vCPUs (AMD EPYC, Intel Xeon).", "r²SCAN+rVV10 points that settle a minimum, and its search for lower states, in the DFT code, 13 runs (65 atoms): 596 to 2,307 s each on 16 vCPUs (AMD EPYC, Intel Xeon).", "r²SCAN+rVV10 points that settle a saddle, and its search for lower states, in the DFT code, 15 runs (65 atoms): 580 to 4,546 s each on 16 vCPUs (AMD EPYC, Intel Xeon).", "r²SCAN+rVV10 single point of a clean slab, with the search for lower states, in the DFT code (64 atoms): 807 s on 16 vCPUs (AMD EPYC).", "r²SCAN+rVV10 states of a free atom in the DFT code (1 atoms): 43 s on 8 vCPUs (AMD EPYC).", "PBEsol relaxation of a bulk metal in the DFT code (1 atoms): 7 s on 8 vCPUs (AMD EPYC).", "PBEsol relaxation of a clean slab, 2 runs (64 atoms): 15 to 177 s each on 16 vCPUs (AMD EPYC).", "PBEsol single point of a clean slab, with the search for lower states, in the DFT code (64 atoms): 260 s on 16 vCPUs (AMD EPYC).", "PBEsol states of a free atom in the DFT code (1 atoms): 13 s on 8 vCPUs (AMD EPYC).", "PBEsol points that settle a minimum, and its search for lower states, in the DFT code, 3 runs (65 atoms): 283 to 365 s each on 16 vCPUs (AMD EPYC 9755).", "PBEsol points that settle a saddle, and its search for lower states, in the DFT code, 3 runs (65 atoms): 155 to 401 s each on 16 vCPUs (AMD EPYC 9755, Intel Xeon 6975P-C).", "RPBE relaxation of a bulk metal in the DFT code (1 atoms): 6 s on 8 vCPUs (AMD EPYC).", "RPBE relaxation of a clean slab, 2 runs (64 atoms): 20 to 181 s each on 16 vCPUs (AMD EPYC).", "RPBE single point of a clean slab, with the search for lower states, in the DFT code (64 atoms): 306 s on 16 vCPUs (AMD EPYC).", "RPBE states of a free atom in the DFT code (1 atoms): 13 s on 8 vCPUs (AMD EPYC).", "RPBE points that settle a minimum, and its search for lower states, in the DFT code, 4 runs (65 atoms): 375 to 591 s each on 16 vCPUs (AMD EPYC 9755, Intel Xeon 6975P-C).", "RPBE points that settle a saddle, and its search for lower states, in the DFT code, 5 runs (65 atoms): 153 to 524 s each on 16 vCPUs (AMD EPYC 9755, Intel Xeon 6975P-C).", "search for sites and paths on the learned potential PET-OMat-S v1.0.0, corrected to the DFT points so far, 2 runs (65 atoms): 206 to 329 s each on 16 vCPUs (AMD EPYC, Intel Xeon).", "RPBE single points that steer the search in the DFT code (65 atoms): 80 s on 16 vCPUs (Intel Xeon 6975P-C).", "search for sites and paths on the learned potential PET-OMat-S v1.0.0, corrected to the DFT points so far, 13 runs (65 atoms): 82 to 584 s each on 8 vCPUs (AMD EPYC, Intel Xeon).", "r²SCAN+rVV10 points that settle a saddle, and its search for lower states, in the DFT code, 3 runs (65 atoms): 76 to 194 s each on one H100.", "r²SCAN+rVV10 single points that steer the search in the DFT code, 3 runs (65 atoms): 10 to 19 s each on one H100.", "r²SCAN+rVV10 points that settle a minimum, and its search for lower states, in the DFT code, 2 runs (65 atoms): 56 to 69 s each on one H100.", "PBEsol points that settle a minimum, and its search for lower states, in the DFT code, 7 runs (65 atoms): 28 to 59 s each on one H100.", "PBEsol points that settle a saddle, and its search for lower states, in the DFT code, 19 runs (65 atoms): 30 to 118 s each on one H100.", "RPBE points that settle a minimum, and its search for lower states, in the DFT code, 8 runs (65 atoms): 36 to 81 s each on one H100.", "RPBE points that settle a saddle, and its search for lower states, in the DFT code, 12 runs (65 atoms): 29 to 67 s each on one H100.", "RPBE single points that steer the search in the DFT code, 3 runs (65 atoms): 10 to 13 s each on one H100.", "PBEsol single points that steer the search in the DFT code, 9 runs (65 atoms): 10 to 23 s each on one H100.", "search for sites and paths on the learned potential PET-OMAD-S v1.0.0, corrected to the DFT points so far, 6 runs (65 atoms): 364 to 1,218 s each on 8 vCPUs (AMD EPYC, Intel Xeon).", "r²SCAN+rVV10 relaxation of a clean slab (64 atoms): 15 s on one H100.", "r²SCAN+rVV10 single point of a clean slab, with the search for lower states, in the DFT code (64 atoms): 32 s on one H100.", "PBEsol relaxation of a clean slab (64 atoms): 20 s on one H100.", "PBEsol single point of a clean slab, with the search for lower states, in the DFT code (64 atoms): 20 s on one H100.", "RPBE relaxation of a clean slab (64 atoms): 12 s on one H100.", "RPBE single point of a clean slab, with the search for lower states, in the DFT code (64 atoms): 18 s on one H100."]}